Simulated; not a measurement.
{"molecule": "SiH3(OH)", "what": "How silanol ionises, takes up an electron and breaks into ions, in the gas", "formula": "H4OSi", "ligands": {"OH": "hydroxo"}, "about": "Each species is calculated as one molecule in vacuum, in its lowest form found. Molecules are chosen to fill series, and some have never been made.", "series": ["The ions of MH3(OH), in the gas", "The ions of Si(OH)X3, in the gas", "The ions of SiH3X, in the gas", "The ions of SiHₙ(OH), in the gas", "The ions of SiH₄₋ₙ(OH)ₙ, in the gas", "Ions by the loss of H from MH3(OH), in the gas", "Ions by the loss of X from Si(OH)X3, in the gas", "Ions by the loss of H from SiH3X, in the gas", "Ions by the loss of H from SiHₙ(OH), in the gas", "Ions by the loss of H from SiH₄₋ₙ(OH)ₙ, in the gas", "Ions by the loss of OH from MH3(OH), in the gas", "Ions by the loss of OH from Si(OH)X3, in the gas", "Ions by the loss of X from SiH3X, in the gas", "Ions by the loss of OH from SiHₙ(OH), in the gas", "Ions by the loss of OH from SiH₄₋ₙ(OH)ₙ, in the gas"], "method": {"program": "PySCF 2.15.1, with density fitting. Our own code converges most of its orbitals, by direct minimisation, moves the atoms, and does some of its sums in a faster order.", "structures": "Relaxed in ωB97X-D3(BJ) and def2-TZVP (def2-SVP on C and H past 12 atoms), with core potentials beyond Kr, and with diffuse s and p functions for an anion. Differences of its forces gave the harmonic vibrations. Hirshfeld's charges and spins rest on spherical, spin-restricted Hartree–Fock atoms in their ground configurations, with fractional fillings.", "search": "A neutral's shapes, conformers and spins were searched with the learned potential OrbMol-v2, and then with DFT. Each ion was relaxed in its likely spins, first in def2-SVP, from the neutral's structure, from forms that the potential proposed and, with up to 8 atoms, from stretched and bent ones. It's the lowest form that any start reached, even if its bonds changed. Other isomers weren't searched for, and may lie lower.", "energies": "Differences of single points on those structures, with all electrons and scalar relativity (X2C), in x2c-TZVPPall with diffuse s, p and d functions (on H, x2c-TZVPall with a diffuse s). Each electronic state is the lowest found in ωB97X-D3(BJ), and the other methods start from it. Open shells are unrestricted, and so is a singlet where that was found to lower it. The main method is ωB97M-V, whose VV10 term is added after convergence, and B2GP-PLYP is a double hybrid. Each species has the spin that is lowest in ωB97M-V, unless all three other functionals put another lower. PBE0, and r²SCAN more so, tend to spread a hole or an extra electron too widely, which makes such ions too stable. An anion counts only if it holds its electron, in ωB97M-V and at its own structure, since the energy of one that doesn't depends on the basis.", "CCSD(T)": "On BHandHLYP's determinant of the same state, in x2c-QZVPPall with diffuse s to f functions (on H, x2c-TZVPPall with diffuse s and p). The empty orbitals are cut to the natural ones with fillings over about 10⁻⁴, and MP2 adds the rest. The valence is correlated, with the outer core of groups 1 to 12 and the filled d shell of groups 13 and 14. It isn't extrapolated to a complete basis.", "shared_terms": "Every method's value includes the same spin–orbit shift, from two-component X2C with Boettger's screening, in a split-valence basis, with 30% exact and 70% non-collinear Slater exchange, whose spin part is scaled where a transition metal's spin would otherwise change. In tests that scaling itself lowered a state by up to 0.14 eV (2% of an ionisation energy), and which states had it isn't recorded. The shift can also miss much of a degenerate level's lowering, which matters most in small radicals of heavy metals. Adiabatic values and thresholds are for 0 K, with the same unscaled zero-point energies. Vertical ones have none. An affinity is positive where the anion lies below the neutral.", "neutrals_whose_search_was_refined_in_PBE0-D3(BJ)_in_dft": ["SiH3(OH)", "SiH2(OH)", "SiH3", "OH"]}, "checks_against_measurements": ["On 58 measured vertical ionisation energies of main-group molecules (all closed-shell, and mostly halides, hydrides and organics), ωB97M-V is off by a mean of 0.14 eV (1.3%), which passes the limit of 3% that was set beforehand, as do its trends. It had no case like this one, so this counts as unchecked.", "On 34 measured adiabatic ionisation energies of main-group molecules (mostly small hydrides, halides and alkyls, and none of Ga, In, Sn or Zn), ωB97M-V is off by a mean of 0.16 eV (1.6%), which passes the limit of 3% that was set beforehand, as do its trends. It had no case like this one, so this counts as unchecked.", "On 16 measured thresholds of dissociative ionisation (of halomethanes, three hydrides and three carbonyls), ωB97M-V is off by a mean of 0.25 eV (2.1%), which passes the limit of 3% that was set beforehand, as do its trends. It had no case like this one, so this counts as unchecked.", "Vertical affinities and the other thresholds have no check of their own."], "check_of_the_search": "120 of these molecules, of up to 25 atoms, were drawn at random and calculated again from other starts, with twice the search. Of 63 main-group ones, 59 kept their ionisation energies and adiabatic affinity within 0.05 eV (about 0.5% of an ionisation energy), and in 1 a value changed by over 0.2 eV or only one search found the ion. Of 57 with a transition metal, 54 kept their ionisation energies and adiabatic affinity within 0.05 eV (about 0.5% of an ionisation energy), and in none a value changed by over 0.2 eV or only one search found the ion.", "check_in_a_second_code": "Psi4 1.11 repeated ωB97M-V's single points for 56 small molecules drawn at random, from its own first guess and with no search for the electronic state. Of 99 adiabatic ionisation energies and affinities, 88 agree within 0.02 eV (about 0.2% of an ionisation energy, or 1% of an affinity), and 9 differ by over 0.1 eV. In 8 of those Psi4's total energies are the higher, as they would be if it stopped in a higher state. The median difference is 0.3 meV. ", "ionisation": {"vertical_ionisation_energy": {"eV": {"ωB97M-V": 11.46, "PBE0-D3(BJ)": 11.24, "r²SCAN-D4": 11.07, "B2GP-PLYP-D3(BJ)": 11.65, "CCSD(T)": 11.69}, "agreement": "They agree on its sign, and span 0.62 eV (5% of ωB97M-V's).", "of_which_eV": {"spin–orbit": 0.0}}, "adiabatic_ionisation_energy": {"eV": {"ωB97M-V": 10.83, "PBE0-D3(BJ)": 10.68, "r²SCAN-D4": 10.59, "B2GP-PLYP-D3(BJ)": 10.83, "CCSD(T)": 10.97}, "agreement": "They agree on its sign, and span 0.38 eV (4% of ωB97M-V's).", "of_which_eV": {"zero-point": -0.13, "spin–orbit": 0.0}}, "the_ion's_relaxation_from_the_neutral's_structure_in_ωB97M-V_eV": -0.5, "the_orbital_that_is_emptied_in_ωB97M-V": {"percent_on": {"O 2p": 48, "H 1s": 40, "Si 3p": 9}, "rms_radius_Å": 1.6, "without_that_electron_it_is_a": "doublet"}}, "attachment": {"notes": ["At the neutral's structure, SiH3(OH)⁻ isn't bound in these calculations, so no vertical affinity is given.", "No form of SiH3(OH)⁻ was found that holds its electron and lies less than 1 eV above SiH3(OH), in ωB97X-D3(BJ) and without zero-point energy."]}, "breaking": {"a_threshold_is": "The least energy that an electron has to bring, for two parts at rest in their lowest forms. An ion can appear later than that, since no barrier or rate of breaking is calculated, and attachment happens only at the molecule's resonances, which aren't calculated either. A negative threshold means that the step gives out energy. To break a bond into neutrals or an ion pair, an electron usually has to excite the molecule first, which can take several eV more than the energy given. Only the breaks that are listed were calculated, and another, such as one within a ligand or the loss of H2 or HX, may need less.", "breaks": [{"parts": [{"species": "SiH2(OH)", "name": "dihydrido(hydroxo)silicon", "spins": {"SiH2(OH)": "doublet", "SiH2(OH)⁺": "singlet", "SiH2(OH)⁻": "singlet"}, "in_ωB97M-V_eV": {"adiabatic ionisation energy": 7.17, "adiabatic electron affinity": 1.24}}, {"species": "H", "name": "hydrogen atom", "spins": {"H": "doublet", "H⁺": "singlet", "H⁻": "singlet"}, "in_ωB97M-V_eV": {"adiabatic ionisation energy": 13.45, "adiabatic electron affinity": 0.76}}], "thresholds": [{"bond dissociation energy at 0 K": "SiH3(OH) → SiH2(OH) + H", "eV": {"ωB97M-V": 3.95, "PBE0-D3(BJ)": 3.72, "r²SCAN-D4": 3.73, "B2GP-PLYP-D3(BJ)": 3.85, "CCSD(T)": 3.95}, "agreement": "They agree on its sign, and span 0.23 eV (6% of ωB97M-V's).", "of_which_eV": {"zero-point": -0.27, "spin–orbit": 0.0}}, {"dissociative ionisation": "e⁻ + SiH3(OH) → SiH2(OH)⁺ + H + 2 e⁻", "eV": {"ωB97M-V": 11.12, "PBE0-D3(BJ)": 11.13, "r²SCAN-D4": 11.2, "B2GP-PLYP-D3(BJ)": 11.08, "CCSD(T)": 11.22}, "agreement": "They agree on its sign, and span 0.14 eV (1% of ωB97M-V's).", "of_which_eV": {"zero-point": -0.23, "spin–orbit": 0.0}, "dissociation_energy_of_SiH3(OH)⁺_into_these_in_ωB97M-V_eV": 0.29}, {"dissociative ionisation": "e⁻ + SiH3(OH) → SiH2(OH) + H⁺ + 2 e⁻", "eV": {"ωB97M-V": 17.4, "PBE0-D3(BJ)": 17.36, "r²SCAN-D4": 17.33, "B2GP-PLYP-D3(BJ)": 17.43, "CCSD(T)": 17.55}, "agreement": "They agree on its sign, and span 0.22 eV (1% of ωB97M-V's).", "of_which_eV": {"zero-point": -0.27, "spin–orbit": 0.0}, "dissociation_energy_of_SiH3(OH)⁺_into_these_in_ωB97M-V_eV": 6.57}, {"dissociative attachment": "e⁻ + SiH3(OH) → SiH2(OH)⁻ + H", "eV": {"ωB97M-V": 2.71, "PBE0-D3(BJ)": 2.65, "r²SCAN-D4": 2.73, "B2GP-PLYP-D3(BJ)": 2.81, "CCSD(T)": 2.78}, "agreement": "They agree on its sign, and span 0.16 eV (6% of ωB97M-V's).", "of_which_eV": {"zero-point": -0.31, "spin–orbit": 0.0}}, {"dissociative attachment": "e⁻ + SiH3(OH) → SiH2(OH) + H⁻", "eV": {"ωB97M-V": 3.19, "PBE0-D3(BJ)": 3.14, "r²SCAN-D4": 3.05, "B2GP-PLYP-D3(BJ)": 3.34, "CCSD(T)": 3.22}, "agreement": "They agree on its sign, and span 0.29 eV (9% of ωB97M-V's).", "of_which_eV": {"zero-point": -0.27, "spin–orbit": 0.0}}, {"ion pair": "e⁻ + SiH3(OH) → SiH2(OH)⁺ + H⁻ + e⁻", "eV": {"ωB97M-V": 10.36, "PBE0-D3(BJ)": 10.55, "r²SCAN-D4": 10.52, "B2GP-PLYP-D3(BJ)": 10.58, "CCSD(T)": 10.5}, "agreement": "They agree on its sign, and span 0.22 eV (2% of ωB97M-V's).", "of_which_eV": {"zero-point": -0.23, "spin–orbit": 0.0}}]}, {"parts": [{"species": "SiH3", "name": "silyl radical", "spins": {"SiH3": "doublet", "SiH3⁺": "singlet", "SiH3⁻": "singlet"}, "in_ωB97M-V_eV": {"adiabatic ionisation energy": 7.97, "adiabatic electron affinity": 1.45}}, {"species": "OH", "name": "hydroxyl radical", "spins": {"OH": "doublet", "OH⁺": "triplet", "OH⁻": "singlet"}, "in_ωB97M-V_eV": {"adiabatic ionisation energy": 12.98, "adiabatic electron affinity": 1.7}}], "thresholds": [{"bond dissociation energy at 0 K": "SiH3(OH) → SiH3 + OH", "eV": {"ωB97M-V": 5.26, "PBE0-D3(BJ)": 5.01, "r²SCAN-D4": 4.98, "B2GP-PLYP-D3(BJ)": 5.2, "CCSD(T)": 5.24}, "agreement": "They agree on its sign, and span 0.28 eV (5% of ωB97M-V's).", "of_which_eV": {"zero-point": -0.24, "spin–orbit": 0.0}}, {"dissociative ionisation": "e⁻ + SiH3(OH) → SiH3⁺ + OH + 2 e⁻", "eV": {"ωB97M-V": 13.23, "PBE0-D3(BJ)": 13.23, "r²SCAN-D4": 13.32, "B2GP-PLYP-D3(BJ)": 13.22, "CCSD(T)": 13.34}, "agreement": "They agree on its sign, and span 0.12 eV (1% of ωB97M-V's).", "of_which_eV": {"zero-point": -0.21, "spin–orbit": 0.0}, "dissociation_energy_of_SiH3(OH)⁺_into_these_in_ωB97M-V_eV": 2.4}, {"dissociative ionisation": "e⁻ + SiH3(OH) → SiH3 + OH⁺ + 2 e⁻", "eV": {"ωB97M-V": 18.23, "PBE0-D3(BJ)": 17.96, "r²SCAN-D4": 17.98, "B2GP-PLYP-D3(BJ)": 18.13, "CCSD(T)": 18.17}, "agreement": "They agree on its sign, and span 0.27 eV (1% of ωB97M-V's).", "of_which_eV": {"zero-point": -0.28, "spin–orbit": 0.0}, "dissociation_energy_of_SiH3(OH)⁺_into_these_in_ωB97M-V_eV": 7.4}, {"dissociative attachment": "e⁻ + SiH3(OH) → SiH3⁻ + OH", "eV": {"ωB97M-V": 3.81, "PBE0-D3(BJ)": 3.69, "r²SCAN-D4": 3.71, "B2GP-PLYP-D3(BJ)": 3.96, "CCSD(T)": 3.87}, "agreement": "They agree on its sign, and span 0.27 eV (7% of ωB97M-V's).", "of_which_eV": {"zero-point": -0.29, "spin–orbit": 0.0}}, {"dissociative attachment": "e⁻ + SiH3(OH) → SiH3 + OH⁻", "eV": {"ωB97M-V": 3.55, "PBE0-D3(BJ)": 3.43, "r²SCAN-D4": 3.37, "B2GP-PLYP-D3(BJ)": 3.46, "CCSD(T)": 3.46}, "agreement": "They agree on its sign, and span 0.18 eV (5% of ωB97M-V's).", "of_which_eV": {"zero-point": -0.24, "spin–orbit": 0.0}}, {"ion pair": "e⁻ + SiH3(OH) → SiH3⁺ + OH⁻ + e⁻", "eV": {"ωB97M-V": 11.52, "PBE0-D3(BJ)": 11.65, "r²SCAN-D4": 11.71, "B2GP-PLYP-D3(BJ)": 11.48, "CCSD(T)": 11.56}, "agreement": "They agree on its sign, and span 0.23 eV (2% of ωB97M-V's).", "of_which_eV": {"zero-point": -0.21, "spin–orbit": 0.0}}]}], "notes": ["In ωB97M-V the lowest dissociative ionisation here is e⁻ + SiH3(OH) → SiH2(OH)⁺ + H + 2 e⁻, at 11.12 eV. It's the lowest in the other methods too.", "In ωB97M-V the lowest dissociative attachment here is e⁻ + SiH3(OH) → SiH2(OH)⁻ + H, at 2.71 eV. It's the lowest in the other methods too."]}, "structures": [{"species": "SiH3(OH)", "spin": "singlet", "in_ωB97X-D3(BJ)": {"parts": [{"part": "Si", "count": 1, "Hirshfeld_charge_e": 0.38}, {"part": "H", "count": 3, "distances_Å": {"Si–H": 1.478}, "Hirshfeld_charge_e": -0.07}, {"part": "OH", "count": 1, "distances_Å": {"Si–O": 1.652}, "Hirshfeld_charge_e": -0.14}], "angles_degrees": {"H–Si–H": [108, 110], "H–Si–O": [106, 112]}, "zero_point_energy_eV": 1.055, "harmonic_wavenumbers_cm⁻¹": "200 687 729 850 907 966 985 1009 2231 2240 2284 3934", "atoms_Å": "Si 0.000 0.000 0.000; H -0.034 -1.278 -0.741; H -1.346 0.301 0.553; H 0.950 -0.099 1.138; O 0.478 1.147 -1.089; H 0.563 2.052 -0.786"}}, {"species": "SiH3(OH)⁺", "spin": "doublet", "⟨S²⟩_in_ωB97M-V": 0.76, "starts_relaxed": {"by the learned potential": 24, "by DFT": 9}, "in_ωB97X-D3(BJ)": {"parts": [{"part": "Si", "count": 1, "Hirshfeld_charge_e": 0.71, "Hirshfeld_spin": 0.31}, {"part": "H", "count": 1, "distances_Å": {"Si–H": 1.457}, "Hirshfeld_charge_e": 0.03, "Hirshfeld_spin": 0.0}, {"part": "H", "count": 2, "distances_Å": {"Si–H": 1.579}, "Hirshfeld_charge_e": 0.11, "Hirshfeld_spin": 0.29}, {"part": "OH", "count": 1, "distances_Å": {"Si–O": 1.578}, "Hirshfeld_charge_e": 0.04, "Hirshfeld_spin": 0.1}], "angles_degrees": {"H–Si–H": [64, 118], "H–Si–O": [115, 117]}, "zero_point_energy_eV": 0.93, "harmonic_wavenumbers_cm⁻¹": "368 497 542 667 679 709 900 1067 1468 1843 2403 3854", "atoms_Å": "Si 0.000 0.000 0.000; H -0.028 -1.230 -0.782; H -1.115 0.199 1.100; H 0.474 -0.087 1.506; O 0.438 1.312 -0.760; H 0.526 2.218 -0.441"}}], "run_times": ["ωB97X-D3(BJ) relaxations of a neutral species, with its vibrations, and its single points in four functionals and with spin–orbit coupling, and its ions at that structure, its Hartree–Fock orbitals and its dipole in small fields, in PySCF, 5 runs (1 to 6 atoms): 6 to 80 s each on 4 vCPUs (AMD EPYC, Intel Xeon).", "CCSD(T) in a quadruple-zeta basis, in PySCF, 14 runs (1 to 6 atoms): 4 to 29 s each on 4 vCPUs (AMD EPYC).", "search over the ions' shapes, conformers and spins, with the learned potential OrbMol-v2, 3 runs (4 to 6 atoms): 14 to 22 s each on 4 vCPUs (AMD EPYC).", "ωB97X-D3(BJ) relaxations of a cation, with its vibrations, and its single points in four functionals and with spin–orbit coupling, in PySCF, 5 runs (1 to 6 atoms): 4 to 160 s each on 4 vCPUs (AMD EPYC).", "ωB97X-D3(BJ) relaxations of an anion, in PySCF (6 atoms): 83 s on 4 vCPUs (AMD EPYC).", "ωB97X-D3(BJ) relaxations of an anion, with its vibrations, and its single points in four functionals and with spin–orbit coupling, in PySCF, 4 runs (1 to 5 atoms): 4 to 102 s each on 4 vCPUs (AMD EPYC)."]}